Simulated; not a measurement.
{"formula": "CsLuS2", "space_group": "P6_3/mmc", "property": "lattice thermal conductivity", "of": {"temperature_K": 300}, "method": {"name": "the phonons' Boltzmann equation with three-phonon, four-phonon and isotope scattering, and wave-like tunnelling between branches, on forces from r²SCAN+rVV10", "program": "The DFT code, phono3py 4.13 and FourPhonon 1.3, with our own scripts for the force constants", "known_error": "In our test of r²SCAN near 300 K on 44 crystals that are bonded in three dimensions, it lay typically 13% above single crystals' measured values and 50% above polycrystals', and one in ten was off by a factor of 2."}, "notes": ["The crystal is taken as perfectly ordered, and any mixing of its elements on one kind of site, as in a solid solution, would usually lower the conductivity, and greatly if their masses differ widely.", "The conductivity is a mean over directions, for the perfect lattice as it is at 0 K, whether or not that survives to this temperature.", "The force constants were fitted to the forces in 78 randomly displaced supercells, with Born charges found by perturbation theory with r²SCAN.", "The strongest bonds set the cubic forces' share, which says little of a loosely held atom.", "The carriers' medians are weighted by the heat that each mode carries, and that of the free path needn't be the product of the other two. These medians follow whichever modes still carry the heat, so more scattering can raise them.", "Branches are counted from the lowest at each wavevector.", "The phonons' mesh has 1,445 wavevectors, and a listed mode's share of the heat is that of all its equivalent wavevectors together. The modes nearest Γ also stand for the longer waves that the mesh misses, so their shares, and those of the lowest frequencies, depend on the mesh.", "Tunnelling between branches is in the conductivity, and is left out of the shares of the heat and of the medians.", "The grains' walls are taken to scatter every phonon. The values by axis within one grain include tunnelling.", "Wavevectors q are in the reciprocal axes of the conventional cell.", "The remaining notes are on the crystal's structure and ground state.", "The gap in r²SCAN+rVV10 is typically 20 to 30% too narrow, by our tests."], "caution": "Some of these results are doubtful; see the notes after them.", "values": {"conductivity_W_per_m_K": 4.4, "conductivity_by_axis_W_per_m_K": {"a": 5.2, "b": 5.2, "c": 2.9}, "isotopically_pure_conductivity_W_per_m_K": 4.4, "conductivity_in_100_nm_grains_W_per_m_K": 3.0, "conductivity_by_axis_within_one_100_nm_grain_W_per_m_K": {"a": 3.6, "b": 3.6, "c": 1.8}, "frequency_below_which_heat_is_carried_in_100_nm_grains_cm-1": {"50%": 63, "90%": 114}, "percent_of_heat_by_the_lowest_three_branches_in_100_nm_grains": 37, "lattice_thermal_diffusivity_mm2_per_s": 3.1, "isochoric_heat_capacity_MJ_per_m3_K": 1.43, "heat_carriers": {"median_free_path_nm": 27, "median_speed_km_per_s": 2.0, "median_lifetime_ps": 15, "percent_of_heat_capacity_that_carries_half_the_heat": 2.9}, "frequency_below_which_heat_is_carried_cm-1": {"50%": 54, "90%": 106}, "percent_of_heat_by_frequency_cm-1": {"0 to 20": 11, "20 to 40": 24, "40 to 60": 23, "60 to 80": 17, "80 to 100": 11, "100 to 120": 8, "120 to 140": 1, "over 140": 5}, "percent_of_heat_by_branch": {"1": 13, "2": 18, "3": 18, "4": 6, "5": 8, "6": 4, "7 to 24": 35}, "modes_that_carry_the_most_heat": [{"branch": 3, "at": "q = (1/17, 0, 0)", "equivalent_wavevectors": 6, "frequency_cm-1": 22, "speed_km_per_s": 3.9, "lifetime_ps": 100, "percent_of_heat": 5.5}, {"branch": 2, "at": "q = (1/17, 0, 1/5)", "equivalent_wavevectors": 12, "frequency_cm-1": 17, "speed_km_per_s": 2.3, "lifetime_ps": 110, "percent_of_heat": 3.3}, {"branch": 3, "at": "q = (1/17, 0, 1/5)", "equivalent_wavevectors": 12, "frequency_cm-1": 28, "speed_km_per_s": 3.9, "lifetime_ps": 31, "percent_of_heat": 2.6}, {"branch": 2, "at": "q = (1/17, 0, 0)", "equivalent_wavevectors": 6, "frequency_cm-1": 13, "speed_km_per_s": 2.2, "lifetime_ps": 150, "percent_of_heat": 2.6}, {"branch": 3, "at": "q = (0, 0, 1/5)", "equivalent_wavevectors": 2, "frequency_cm-1": 18, "speed_km_per_s": 4.2, "lifetime_ps": 130, "percent_of_heat": 2.0}, {"branch": 1, "at": "q = (1/17, 0, 1/5)", "equivalent_wavevectors": 12, "frequency_cm-1": 16, "speed_km_per_s": 2.2, "lifetime_ps": 56, "percent_of_heat": 1.6}, {"branch": 3, "at": "q = (1/17, 1/17, 0)", "equivalent_wavevectors": 6, "frequency_cm-1": 38, "speed_km_per_s": 3.4, "lifetime_ps": 46, "percent_of_heat": 1.3}, {"branch": 5, "at": "q = (1/17, 0, 2/5)", "equivalent_wavevectors": 12, "frequency_cm-1": 40, "speed_km_per_s": 3.7, "lifetime_ps": 19, "percent_of_heat": 1.2}], "heat_capacity_weighted_anharmonic_linewidth_percent_of_frequency": 1.6, "cubic_forces_at_classical_thermal_displacements_percent_of_harmonic": 18, "four_phonon_percent_of_heat_carrying_phonons_scattering": 11, "tunnelling_percent_of_conductivity": 2}, "structure": {"cell": {"a": 3.97, "c": 15.961}, "sites": [["Cs", "2c", "1/3", "2/3", 0.25], ["Lu", "2a", 0, 0, 0], ["S", "4f", "1/3", "2/3", 0.5902]], "relaxed_in": "r²SCAN+rVV10", "starting_structure": "a calculated one from the Materials Project"}, "ground_state": {"method": "r²SCAN+rVV10", "program": "dft", "energy_above_hull_meV_per_atom": 0, "magnetic_order": "none"}, "notes_on_the_results": {"notes": ["The conductivity would be 16% higher without four-phonon scattering, and 7% lower in the relaxation-time approximation.", "Our own correction for the longest sound waves, which phono3py's mesh samples poorly, gives 8% of the conductivity.", "By the fitted force constants, the lowest optical mode at Γ is 37 cm⁻¹, moving the atoms mostly perpendicular to c, with 80% of its kinetic energy on Lu and 20% on S; and the lowest mode of the waves that double the cell, at A, is 23 cm⁻¹, moving the atoms mostly perpendicular to c, with 53% of its kinetic energy on Lu, 30% on Cs and 17% on S. Under 40 cm⁻¹ the fit can be off by tens of cm⁻¹, and can hide a weak instability. A mode can be low because its atoms are heavy, so these shares needn't show which atom is held most loosely.", "A separate calculation of its harmonic spectrum, by frozen waves, found no imaginary mode at its own wavevectors."]}, "run_times": {"this_property": ["Drawing of randomly displaced supercells: 2 s on 4 vCPUs (AMD EPYC).", "r²SCAN+rVV10 single point, 60 runs: from 7 s (40 atoms, 5 k-points) to 26 s (40 atoms, 24 k-points) on 16 vCPUs (AMD EPYC), summing to 12 min.", "r²SCAN+rVV10 single point, 22 runs: from 15 s (24 atoms, 9 k-points) to 36 s (32 atoms, 6 k-points) on 4 vCPUs (AMD EPYC), summing to 8.6 min.", "r²SCAN DFPT permittivity and Born charges with their ground state (8 atoms, 72 k-points, further k-points of its own for the field's response): 32 s on 4 vCPUs (AMD EPYC).", "phono3py and FourPhonon, phonon Boltzmann transport with three-phonon scattering and randomly sampled four-phonon processes, after a fit of force constants to given forces (8 atoms, 1,445 three-phonon q-points): 11 min on 16 vCPUs (AMD EPYC).", "Together these used 6.6 vCPU-hours."]}}